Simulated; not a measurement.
{"formula": "KZn(BH4)3", "space_group": "R3", "property": "dielectric response", "method": {"name": "r²SCAN perturbation theory, at 0 K", "program": "dft", "known_error": "In our tests against measurements, in r²SCAN, electronic permittivities of main-group and closed-shell compounds were typically 4% too high (65 crystals), and static ones under 20 were 4% off (85, mostly measured at room temperature)."}, "notes": ["Harmonic stretches of bonds to H lie several per cent above the real ones.", "The indices and the reflectance, at normal incidence, hold well below the gap and above the vibrations, and the polarisability is by Clausius and Mossotti's relation. A single permittivity is a mean over directions, and the single index and the reflectance follow from the mean electronic permittivity. The principal indices are listed lowest first, and the birefringence is their spread.", "Tensors have x along a and y in the plane of a and b, and a Born tensor is that of the atom at its site's listed position, with a row for each direction of the field. An element's sites are numbered in the structure's order.", "The listed frequencies are harmonic, at Γ and transverse, with each degenerate set given once. Stability away from Γ wasn't calculated.", "The static permittivity is for a cell that keeps its shape, so it leaves out any part from a piezoelectric strain.", "The remaining notes are on the crystal's structure and ground state.", "The gap in r²SCAN is typically 20 to 30% too narrow, by our tests."], "caution": "Some of these results are doubtful; see the notes after them.", "structure": {"cell": {"a": 7.549, "c": 11.835}, "sites": [["K", "3a", 0, 0, -0.0112], ["Zn", "3a", 0, 0, 0.4935], ["B", "9b", 0.0306, 0.3882, 0.1545], ["H", "9b", 0.047, 0.2242, 0.576], ["H", "9b", 0.1171, 0.4401, 0.8441], ["H", "9b", 0.1519, 0.4469, 0.0731], ["H", "9b", 0.1882, 0.4432, 0.4609]], "relaxed_in": "r²SCAN", "starting_structure": "a measured one from the Crystallography Open Database"}, "values": {"static_permittivity": 5.34, "electronic_permittivity": 2.25, "ionic_permittivity": 3.09, "refractive_index": 1.5, "principal_refractive_indices": [1.446, 1.528, 1.528], "birefringence": 0.082, "reflectance_below_the_gap": 0.04, "electronic_polarisability_Å3_per_formula_unit": 13.7, "static_permittivity_tensor": [[6.37, 0, 0], [0, 6.37, 0], [0, 0, 3.3]], "electronic_permittivity_tensor": [[2.34, 0, 0], [0, 2.34, 0], [0, 0, 2.09]], "born_charges_e": [{"site": "K", "mean": 1.19, "tensor": [[1.19, 0, 0], [0, 1.19, 0], [0, 0, 1.2]]}, {"site": "Zn", "mean": 1.49, "tensor": [[1.82, 0.01, 0], [-0.01, 1.82, 0], [0, 0, 0.82]]}, {"site": "B", "mean": 0.12, "tensor": [[0.18, 0.04, 0.05], [0.09, 0.16, 0.02], [0.08, -0.01, 0.02]]}, {"site": "H1", "mean": -0.25, "tensor": [[-0.15, 0.14, -0.17], [0.15, -0.36, 0.2], [-0.11, 0.04, -0.25]]}, {"site": "H2", "mean": -0.26, "tensor": [[-0.4, -0.16, -0.03], [-0.16, -0.3, -0.03], [-0.03, -0.03, -0.1]]}, {"site": "H3", "mean": -0.25, "tensor": [[-0.26, -0.17, 0.19], [-0.19, -0.26, 0.14], [0.11, 0, -0.22]]}, {"site": "H4", "mean": -0.25, "tensor": [[-0.21, -0.08, 0.03], [-0.11, -0.41, 0.05], [0.03, 0.04, -0.13]]}], "infrared_active_frequencies_cm-1": [65, 71, 81, 120, 167, 169, 214, 261, 282, 314, 416, 433, 575, 666, 969, 969, 1125, 1134, 1194, 1195, 1235, 1252, 1418, 1443, 2172, 2208, 2217, 2267, 2485, 2493, 2551, 2562], "permittivity_that_each_adds": [0.01, 2.07, 0.03, 0.24, 0.34, 0.07, 0.01, 0.01, 0.0, 0.12, 0.13, 0.0, 0.0, 0.0, 0.0, 0.0, 0.02, 0.0, 0.0, 0.0, 0.0, 0.0, 0.01, 0.0, 0.01, 0.0, 0.0, 0.0, 0.01, 0.0, 0.01, 0.0], "other_optical_frequencies_cm-1": [], "highest_polar_longitudinal_frequency_cm-1": 2563}, "ground_state": {"method": "r²SCAN", "program": "dft", "energy_above_hull_meV_per_atom": 16, "magnetic_order": "none"}, "notes_on_the_results": {"notes": ["Of the 3.09 that the ions add to the mean permittivity, 2.07 comes from the vibration at 71 cm⁻¹ (kinetic energy 66% K and 17% B) and 0.34 from that at 167 cm⁻¹ (54% B, 17% K, 16% H and 12% Zn). The polar vibrations' mean frequency, weighted by what each adds and taken over inverse squares, is 83 cm⁻¹.", "The lowest optical vibration's kinetic energy is 65% B and 34% H, and the highest one's 89% H and 11% B.", "The stiffness against its softest strain is too small, or too uncertain, to tell whether the structure is mechanically stable.", "The remaining notes are on the crystal's structure and ground state.", "Its volume ends 6% larger and its cell's c ends 8% longer than in the measured structure from which it began, which is beyond the usual error."]}, "run_times": {"this_property": ["r²SCAN DFPT Γ-point phonons, permittivity and Born charges with their ground state (17 atoms, 50 k-points, further k-points of its own for the field's response): 14 s on 16 vCPUs (AMD EPYC)."]}}